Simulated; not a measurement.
{"formula": "YB6", "space_group": "Pm-3m", "property": "electron–phonon coupling and superconductivity", "method": {"name": "An attempt at harmonic phonons and their coupling to the electrons by linear response in r²SCAN, without spin–orbit coupling, and then at the isotropic Eliashberg equations, with an assumed μ* of 0.13, the conventional value (arXiv:cond-mat/9604124), which we take at the phonons' root mean square energy", "program": "dft", "known_error": "In our tests, several metals that have been made had an imaginary phonon in PBEsol, and of the 48 that didn't, three had one in r²SCAN."}, "notes": ["The DFT code relaxed the crystal again in r²SCAN, where its volume is the same. Linear response gave its harmonic phonons and their coupling to the electrons, on a mesh that stands for a supercell 12 Å wide. The electrons' smearing of 0.4 eV, with which the phonons were calculated, can hide a weak charge-density wave. For the sums over the Fermi surface, the phonons and their coupling were interpolated onto a much denser mesh."], "caution": "Some of these results are doubtful; see the notes after them.", "structure": {"cell": {"a": 4.089}, "sites": [["Y", "1a", 0, 0, 0], ["B", "6f", 0.1989, 0.5, 0.5]], "relaxed_in": "r²SCAN", "starting_structure": "a calculated one from the Materials Project"}, "values": {"electron_phonon_coupling_lambda": null, "superconducting_temperature_K": null}, "measured": ["The measured resistivity is 28.4 μΩ cm, with the residual resistivity subtracted, at 300 K, by a four-lead measurement, on a single crystal (Lortz et al., arXiv:cond-mat/0510572, 2005).", "The measured electron–phonon coupling is 1.01, by the Allen–Dynes form of McMillan's formula, from the heat capacity's jump, on a single crystal (Lortz et al., arXiv:cond-mat/0510572, 2005).", "The measured superconducting critical temperature is 7.15 K, from the heat capacity's jump, on a single crystal, though other samples reach up to 8.4 K (Lortz et al., arXiv:cond-mat/0510572, 2005).", "The measured Sommerfeld coefficient is 4.06 mJ/K² per mole of formula units, from 1.2 to 7.5 K, from the normal state's heat capacity, on a single crystal (Lortz et al., arXiv:cond-mat/0510572, 2005).", "A measured resistivity includes scattering by defects, and in a magnet by spins.", "The coupling isn't measured directly. It is fitted to a tunnelling spectrum, or worked out from the critical temperature with an assumed Coulomb repulsion.", "A measured coefficient includes the enhancement of the electrons' mass by phonons and by spin fluctuations."], "ground_state": {"method": "r²SCAN", "program": "dft", "energy_above_hull_meV_per_atom": 13, "magnetic_order": "none"}, "notes_on_the_results": {"notes": ["No value is given. In r²SCAN it has an imaginary harmonic phonon, of 5.3i meV at q = (0.5, 0, 0) in the reciprocal axes of the cell that is given. The crystal may distort, or be held by its atoms' own motion, or the functional may be wrong. In that phonon, Y has 100% of the atoms' mean square displacement. Of the mean square motion between Y and its nearest neighbours (B), 33% is along the bonds and the rest across them. The run stops at the first phonon past about 2.5i meV, so any that it hadn't reached may be more strongly imaginary. There were 2 runs, in which the phonons' mesh, the k-points and the Fermi surface's mesh stood for supercells of the following widths. At 12, 37 and 98 Å, the softest phonons depended much on their interpolation, and λ was 1.78. At 14, 42 and 113 Å, a calculated phonon was imaginary, at 5.3i meV. The last run that gave numbers is the one at 12, 37 and 98 Å.", "The run's numbers follow all the same. They may be far off.", "Coupling: λ = 1.78, with 0.11 states per eV per atom at r²SCAN's Fermi level. The phonons that couple have a logarithmic mean of 5.7 meV and a root mean square of 22.0 meV, so λ⟨ω²⟩ = 862 meV². That product goes inversely as the mass of the atoms that move, so it weighs light atoms most, and compares the strength of scattering only between crystals of like masses. The highest phonon is 167.9 meV.", "Phonons under 5.1 meV give half of λ. By wavevector, the 18% of the zone that couples most strongly gives half. The three lowest of the 21 branches give 93%. By the atoms that move, Y gives 1.66 and B gives 0.12.", "Transition: the isotropic Eliashberg equations give 8.6 K with an assumed repulsion of μ* = 0.13 at the phonons' root mean square energy, 9.6 K with 0.10 and 7.8 K with 0.16. McMillan's formula gives 8.1 K, and Allen and Dynes's 9.5 K.", "The anisotropic equations, which let the gap vary over the Fermi surface as it can in a clean crystal, and follow the density of states away from the Fermi level, give 8.8 K. At a quarter of that temperature, the middle 90% of the states at the Fermi level have gaps of 1.41 to 1.98 meV, a spread of 33% of their mean.", "The coupling makes the electrons 1 + λ = 2.78 times as heavy, and with that their heat capacity over the temperature is γ = 5.14 mJ/(mol K²) per formula unit. The bands alone give a plasma energy of E = 5.9 eV and a Fermi speed of v = 1.07 × 10⁶ m/s, in the mean over directions. Without defects, the London penetration depth is then ħc√(1 + λ)/E = 56 nm. Mitrović's fit gives a superconducting gap of Δ = 1.68 meV for the isotropic transition, and so a coherence length of ħv/(πΔ(1 + λ)) = 48.1 nm.", "With an eighth of the points on the mesh for the Fermi surface, λ comes out 9% higher, and the transition 0.6 K higher. That is usually mostly the coarser mesh's own error, and no error bar. The full mesh's density of states is within 3% of the converged one. These numbers are from the run at 12, 37 and 98 Å. The phonons were calculated directly at none of the wavevectors that would double the primitive cell, so an instability there could be missed. Correcting the interpolated phonons on a finer mesh of k-points moves λ by 54%, so it is rougher than usual.", "Its λ is over 1.3, and one so large is often overstated. In our test, three compounds with one got about two to four times the λ that measurements give."]}, "run_times": {"this_property": ["r²SCAN single point, 2 runs (7 atoms): 5 s (128 k-points) and 6 s (1,372 k-points) on 4 vCPUs (AMD EPYC).", "r²SCAN relaxation (7 atoms, 9×9×9 k-mesh, 4 steps): 5 s on 4 vCPUs (AMD EPYC).", "r²SCAN DFPT electron–phonon coupling with its ground state, Boltzmann resistivity and Eliashberg equations (7 atoms, 9×9×9 k-mesh, 3×3×3 q-mesh, 24×24×24 fine k- and q-mesh): 8.8 min on 16 vCPUs (AMD EPYC).", "r²SCAN DFPT electron–phonon coupling with its ground state, Boltzmann resistivity and Eliashberg equations, stopped early after an imaginary phonon (7 atoms, 864 k-points, 32-point q-mesh): 85 s on 16 vCPUs (AMD EPYC).", "Together these used 2.7 vCPU-hours."]}}